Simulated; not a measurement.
{"formula": "Sc2Mn2Sn2C", "space_group": "C2/m", "property": "magnetic moments under pressure", "method": {"name": "r²SCAN, from cells of slightly less and more volume with the shape and atoms relaxed, at 0 K", "program": "dft", "known_error": "In our tests of r²SCAN on three strongly magnetic metals, the net moment's fall with pressure was within 12% of the measured one in two of them, but three times too small in YFe₂, and in 29 crystals whose d ln m/d ln V was 1 or more, another meta-GGA found no magnetic order in half, and typically differed by a factor of two in the rest."}, "notes": ["The values leave out spin–orbit coupling.", "The remaining notes are on the crystal's structure and ground state.", "r²SCAN can give a metal moments that are too large, or that the real one lacks, and can choose the wrong order."], "values": {"log_moment_slope_with_log_volume": 1.01, "hydrostatic_bulk_modulus_GPa": 76.7}, "structure": {"cell": {"a": 11.48, "b": 3.342, "c": 7.379, "beta": 118.06}, "sites": [["Sc", "4i", 0.4606, 0, 0.7633], ["Mn", "4i", 0.1816, 0, 0.0504], ["Sn", "4i", 0.1545, 0, 0.6403], ["C", "2a", 0, 0, 0]], "relaxed_in": "r²SCAN", "starting_structure": "a calculated one from the Alexandria database"}, "ground_state": {"method": "r²SCAN", "program": "dft", "energy_above_hull_meV_per_atom": 38, "magnetic_order": "antiferromagnetic"}, "notes_on_the_results": {"notes": ["With 2% less and more volume (steps of 0.02 in ln V), and the shape and atoms relaxed, in the same magnetic order, the pressure changes by +1.61 and −1.46 GPa, which is a bulk modulus of 76.7 GPa. Each 1% of volume changes a by 0.53%, b by 0.18% and c by 0.30%, and the angles too.", "The integral of the spin density's size, which is 1.11 μB per atom, changes by −2.06% when squeezed and by +1.97% when stretched, so d ln m/d ln V is 1.01."]}, "run_times": {"this_property": ["r²SCAN relaxation in a fixed cell, 9 runs (14 atoms, 432 k-points, spin-polarised): from 53 s (2 steps) to 2.1 min (4 steps) on 16 vCPUs (Intel Xeon), summing to 12 min."]}}